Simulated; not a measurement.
{"formula": "Sr2CrTaO6", "space_group": "Fm-3m", "property": "surface energy and band edges", "of": {"face": "(1 0 0)", "terminations": ["Sr2O2, with CrTaO4 at 1.97 Å beneath it as cut", "CrTaO4, with Sr2O2 at 1.97 Å beneath it as cut"]}, "method": {"name": "r²SCAN+U (U = 1 eV on Cr) on a slab, with HSE06 for the band edges that are marked so", "program": "dft", "known_error": "Magnets with a gap are untested, and on ten faces of other crystals ionisation energies were on average 0.8 eV too low in r²SCAN and 0.4 eV off in HSE06, and up to 1.7 and 1.1 too low. No slab in those tests had a U."}, "notes": ["The slab was started in the crystal's magnetic order, and no other was tried at the face.", "The band edges are the crystal's own, and leave out the face's states in the gap, which either side may hold.", "The moments are sizes, for each element's outermost atoms, however deep those lie. Each is within a sphere whose radius is about 0.4 of its atom's shortest bond, so a change in that bond at the face changes the value by that alone.", "The cut breaks 25.7 Sr–O (2.79 Å), 3.2 Cr–O (1.97 Å) and 3.2 Ta–O (1.97 Å) bonds per nm², for the two new faces together.", "The slab's two sides differ, so its energy and stress are their means, and any pair of numbers is in the order of the terminations.", "With a U, the d or f electrons at a face may have several states, and no other was sought.", "The slab is bare and stoichiometric. A learned potential (PET-OMat) chose its cut and starting positions, from which r²SCAN+U relaxed it, with its middle held. A reconstruction may have been missed.", "The values leave out spin–orbit coupling.", "The remaining notes are on the crystal's structure and ground state.", "In our tests on oxides, the gap in r²SCAN with a U missed measured ones by 0.5 eV on average, and was about as often too wide as too narrow.", "r²SCAN+U can choose the wrong magnetic order, or give one to a crystal that really has none."], "caution": "Some of these results are doubtful; see the notes after them.", "structure": {"cell": {"a": 7.895}, "sites": [["Sr", "8c", 0.25, 0.25, 0.25], ["Cr", "4a", 0, 0, 0], ["Ta", "4b", 0.5, 0.5, 0.5], ["O", "24e", 0.25, 0, 0]], "relaxed_in": "r²SCAN+U (U = 1 eV on Cr)", "starting_structure": "a calculated one from the Materials Project", "slab": {"atoms": 60, "thickness_A": 23.7, "surface_cell": {"a": 5.58, "b": 5.58, "gamma": 90.0}}}, "values": {"mean_surface_energy_J_per_m2": 1.4, "ionisation_energy_eV": [3.37, 5.14], "electron_affinity_eV": [0.79, 2.55], "ionisation_energy_hse06_eV": [4.28, 5.94], "electron_affinity_hse06_eV": [0.47, 2.14], "filled_surface_states_above_valence_top_eV": 0.38, "empty_surface_states_below_conduction_bottom_eV": 0.19, "mean_tensile_surface_stress_averaged_over_directions_N_per_m": 2.0, "outer_atoms_move_out_from_slab_middle_A": [{"O": 0.03, "Sr": -0.18}, {"Cr": -0.09, "Ta": -0.14, "O": -0.06}], "moment_within_spheres_of_topmost_atoms_μB": [{"Cr": 2.35}, {"Cr": 2.31}], "their_moment_within_spheres_in_the_crystal_μB": [{"Cr": 2.37}, {"Cr": 2.37}]}, "ground_state": {"method": "r²SCAN+U", "program": "dft", "energy_above_hull_meV_per_atom": 0, "magnetic_order": "antiferromagnetic"}, "notes_on_the_results": {"notes": ["The lowest of the face's empty states lies only 0.97 eV under the lower of the two vacuum levels. If it's on that side, it may reach well outside the face."]}, "run_times": {"this_property": ["The learned potential PET-OMat, first guess at the structure, which DFT may not use (20 atoms): 12 s on 4 vCPUs (AMD EPYC).", "The learned potential PET-OMat, screening and relaxations of candidate slabs, 4 runs: from 1.9 min (at most 96 atoms, 1 face) to 9.5 min (at most 200 atoms, 2 faces) on 16 vCPUs (AMD EPYC), summing to 19 min.", "r²SCAN+U single point, 8 runs (spin-polarised, cell with vacuum): from 25 s (40 atoms, 16 k-points) to 2.7 min (100 atoms, 12 k-points) on 16 vCPUs (AMD EPYC), summing to 8.4 min.", "r²SCAN+U single point, 3 runs (20 atoms, spin-polarised): from 16 s (4×4×4 k-mesh) to 18 s (72 k-points) on 4 vCPUs (AMD EPYC), summing to 50 s.", "r²SCAN+U relaxation in a fixed cell, 6 runs (spin-polarised, cell with vacuum): from 29 s (40 atoms, 9 k-points, 6 steps) to 3.6 min (100 atoms, 6 k-points, 8 steps) on 16 vCPUs (AMD EPYC), summing to 9.9 min.", "r²SCAN+U single point with band energies, 3 runs (spin-polarised, cell with vacuum): from 82 s (60 atoms, 16 k-points, bands at 17 k-points) to 5.9 min (100 atoms, 12 k-points, bands at 18 k-points) on 16 vCPUs (AMD EPYC), summing to 10 min.", "r²SCAN+U single point with band energies (20 atoms, 32 k-points, bands at 1 k-point, spin-polarised): 14 s on 4 vCPUs (AMD EPYC).", "HSE06 single point with band energies (20 atoms, 32 k-points, bands at 1 k-point, spin-polarised): 23 s on 16 vCPUs (AMD EPYC).", "r²SCAN+U single point (40 atoms, 9 k-points, spin-polarised, cell with vacuum): 37 s on 4 vCPUs (AMD EPYC).", "r²SCAN+U single point (60 atoms, 6 k-points, spin-polarised, cell with vacuum): 37 s on 16 vCPUs (AMD EPYC).", "HSE06 single point, 3 runs (spin-polarised, cell with vacuum): from 2.2 min (40 atoms, 9 k-points) to 5.2 min (60 atoms, 6 k-points) on 16 vCPUs (AMD EPYC), summing to 10 min.", "Together these used 16 vCPU-hours.", "These runs were for 3 cuts of its faces together."]}}